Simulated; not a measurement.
{"formula": "AgCuGa2Te2Se2", "space_group": "C2", "property": "point defect", "of": {"defect": "Ga vacancy", "site": ["Ga", "2b", 0, 0.2717, 0.5]}, "method": {"name": "r²SCAN+rVV10 supercell at one k-point, searched from several starting structures in PBEsol, corrected for its size, and set against HSE06's band edges", "program": "VASP 6.6.1, with our DFT code for the band edges and the permittivity, and pydefect 0.10.1 for the correction", "known_error": "This sort of defect wasn't checked systematically, but donors' levels deeper than 0.1 eV were 0.4 eV from measured ones on average, and anion vacancies' 0.6 eV; formation energies were 0.5 eV off for Schottky and Frenkel pairs, nearly all in halides, and a like calculation of neutral oxygen vacancies was 0.8 eV off."}, "notes": ["Charges from +1 to −3 were calculated, in a supercell of 48 atoms whose images lie 11.1 Å apart. There, at one mean-value k-point, away from Γ, VASP relaxed 17 defect structures with PBEsol, and then, with r²SCAN+rVV10, the best at each charge that the defect held. A relaxation stops, often at its first step in the second functional, once it is predicted to gain under 4 meV more in the first or 8 meV in the second, and that gain is counted. One that runs out of steps may have up to 50 meV left. The size correction (after Kumagai and Oba) uses a static permittivity of 12.0 to 12.6 by axis. Of two sites it is on the one that is lowest at a charge of −3, by 0.08 eV in PBEsol. Its other charges were started only there, and on another site its levels may differ.", "At a charge of −1 or above, the vacancy's holes can bond the anions around it in many ways. So further starting structures brought those anions together, or moved one towards the empty site. The most promising new structures, if any, were also relaxed in r²SCAN+rVV10, and count where it finds them clearly lower. A still lower one isn't ruled out.", "The remaining notes are on the crystal's structure and ground state.", "r²SCAN+rVV10 puts Cu's and Ag's filled d levels too high, so such a compound's gap is typically 0.6 to 1.1 eV too narrow, and can close.", "With spin–orbit coupling a gap in r²SCAN+rVV10 is usually too narrow, so it needn't be nearer the real one than the gap without."], "caution": "Some of these results are doubtful; see the notes after them.", "values": {"host_band_gap_eV": 1.19, "stable_charges": [-1, -2, -3], "further_charges_may_be_stable": true, "transition_levels": [{"charges": "-1/-2", "above_valence_band_eV": null, "below_conduction_band_eV": null}, {"charges": "-2/-3", "above_valence_band_eV": 0.7, "below_conduction_band_eV": 0.49}], "formation_energy_with_fermi_level_at_valence_band_top_eV": {"-1": null, "-2": 2.82, "-3": 3.52}, "formation_energy_with_fermi_level_in_mid_gap_eV": 1.62, "growth_for_these_energies": {"favours_the_defect": "most", "chemical_potentials_from_elements_at_0_K_eV": {"Ga": -1.08}, "in_equilibrium_with": ["the phases into which the crystal would decompose, in its place", "elemental Te", "solid AgGaTe₂ from the Materials Project", "solid Ag₂Te from the Materials Project"]}, "opposite_growth": {"chemical_potentials_from_elements_at_0_K_eV": {"Ga": -0.54}, "in_equilibrium_with": ["the phases into which the crystal would decompose, in its place", "elemental Ag", "solid AgGaTe₂ from the Materials Project", "solid CuGaSe₂ from the Materials Project", "solid GaSe from the Materials Project", "solid CuGaTe₂ from the Materials Project"], "adds_to_formation_energy_eV": 0.55}, "unpaired_electrons": {"-2": 1, "-3": 0}}, "structure": {"cell": {"a": 8.38, "b": 11.56, "c": 5.911, "beta": 134.21}, "sites": [["Ag", "2a", 0, 0, 0], ["Cu", "2b", 0, 0.7792, 0.5], ["Ga", "2a", 0, 0.5096, 0], ["Ga", "2b", 0, 0.2717, 0.5], ["Te", "4c", 0.2378, 0.6477, 0.9853], ["Se", "4c", 0.2315, 0.3855, 0.466]], "relaxed_in": "r²SCAN+rVV10", "starting_structure": "a calculated one from the Materials Project"}, "ground_state": {"method": "r²SCAN+rVV10", "program": "our DFT code", "energy_above_hull_meV_per_atom": 34, "magnetic_order": "none"}, "notes_on_the_results": {"notes": ["Aligned by the mean electrostatic potential, HSE06's valence-band top lies 0.37 eV below r²SCAN+rVV10's, and its conduction-band bottom 0.23 eV above r²SCAN+rVV10's, whose gap is 0.59 eV with the supercell's settings. These values leave out spin–orbit coupling, which narrows the ground state's gap by 0.12 eV. Unless it is said below, a deep level stays put while those edges move, so its depth changes by that edge's shift.", "The level (−1/−2) isn't given: a further hole may well be held like the one before it, but this method can't show how deeply. It isn't known whether the defect can turn positive. At a charge of −2 the hole has a wide orbital made of the band's own states, so that hole's energy is counted from the valence-band top, and moves with it from r²SCAN to HSE06.", "At a charge of −3, its 2 nearest Se (at first 2.47 Å away) move about 0.05 Å inwards, and its 2 nearest Te (at first 2.61 Å away) move about 0.3 Å inwards. At a charge of −2, with one unpaired electron and 52% of the atoms' spin on two Te and two Cu, its 2 nearest Se (at first 2.47 Å away) move about 0.05 Å inwards, and its 2 nearest Te (at first 2.61 Å away) move about 0.3 Å inwards.", "These energies put the crystal 34 meV per atom above its competing phases of other formulas, so it is taken as level with them, which narrows the chemical potentials' range or fixes them.", "The following capture's numbers are only for information, and aren't settled, since a carrier has a wide orbital, which so small a cell confines. At a charge of −3 the defect can capture a hole from the valence-band top, which frees 0.70 eV. The atoms then move, by 2.1 amu^½ Å in mass-weighted distance, and give 0.07 eV to phonons, so the emission peaks at 0.63 eV. Of that relaxation, 0.03 eV is the correction for the cell's size, mostly for the ions' polarisation beyond it. The motion and its forces are only those within the cell. They relax too little within the cell for the phonons' energy to be told from noise, but by a classical estimate the band is 0.14 eV wide at half its height at 300 K. As it came, that energy is 19 meV, for a Huang–Rhys factor of 3.8, which is only for information. The two states' parabolas cross 1.4 eV up, which is the classical barrier to capture without light. Any error in HSE06's gap passes into these energies.", "These further numbers aren't settled. A state at a charge of +1 isn't counted, since a carrier is too loosely held for this method to be trusted on its energy. If it is counted, then by r²SCAN+rVV10's own states, at +1, −2 and −3, (+1/−2) lies 0.16 eV above the valence-band top. A carrier in a wide orbital is counted from its band edge there, and moves with it from r²SCAN to HSE06. The energy of so spread a hole depends on the cell. At its one k-point, the perfect crystal's highest filled level lies 0.16 eV below the valence-band top.", "Whether a charge more positive than −1 is stable isn't known, since that turns on an energy that this method can't give.", "These numbers aren't settled, and are only for information. With the Fermi level at the valence-band top, the formation energy came out at 2.59 eV or less at a charge of 0 and 2.64 eV or less at −1. A bound isn't a run's energy, but that of the next charge with a weakly bound carrier added.", "With the Fermi level less than 0.02 eV below the conduction-band bottom its energy is below zero, so it would form until it had pushed the Fermi level back.", "The size correction reaches 1.8 eV, so the energy at a charge of −3 is less sure."]}, "run_times": {"this_property": ["Our DFT code, r²SCAN single point, 2 runs (8 atoms): 11 s (48 k-points) and 45 s (200 k-points) on 4 vCPUs (Intel Xeon).", "Our DFT code, r²SCAN single point with band energies, 3 runs (8 atoms): from 13 s (112 k-points, bands at 4 k-points) to 39 s (120 k-points, bands at 180 k-points) on 4 vCPUs, summing to 75 s.", "Our DFT code, HSE06 single point with band energies (8 atoms, 75 k-points, bands at 2 k-points): 1.9 min on 16 vCPUs (Intel Xeon 6975P-C).", "Our DFT code, r²SCAN DFPT Γ-point phonons, permittivity and Born charges with their ground state (8 atoms, 200 k-points, further k-points of its own for the field's response): 2.9 min on 16 vCPUs (AMD EPYC).", "pydefect, finite-size charge corrections, 21 runs: 1 to 3 s each on 4 vCPUs, summing to 36 s.", "Its runs, timed or not, include those on the perfect crystal, and any on an element, but not those behind its hull of competing phases."]}}